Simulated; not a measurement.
{"series": "W through openings in monolayer GaSe", "what_changes": "the opening", "about": "These values are gathered from the members' own records, and the series may have further members that aren't given here. A pair of members is compared in the methods that have both. The methods disagree on it if two put it in opposite orders, each by more than any stated margin, and it's otherwise too close to tell if one is within that margin. Signs are counted likewise. A percentage is null where the mean size is within the margin. Agreement between methods doesn't show that they're right.", "quantities": [{"quantity": "the barrier for one neutral atom to pass through, from where it lands on the upper face (0 where it falls into the opening; a low one can hide a deep trap, as it leaves out the energy to get away), in eV", "methods_and_checks": ["Plane-wave PAW DFT in our DFT code, on a neutral, free-standing sheet. r²SCAN+rVV10 (in TaS₂ and NbS₂, rev-vdW-DF2) relaxed the minima and paths, which the learned potential PET-MAD-S 1.6 proposed, and the other functionals are single points at its structures. The barriers are unchecked, as we found no measured one for a metal's passage through a known opening. Against related measurements, mostly on supported sheets or bulk crystals, r²SCAN+rVV10 missed two of our marks. Taking a top under the free atom's energy plus 0.3 eV as passable, it gave 4 of 5 reported outcomes (3 of them inferred with DFT's help), but not the only one that was blocked, Au at bilayer silica. For K on graphene it gave a binding 46% (0.46 eV) stronger, and a height just over 7% lower, than those on graphite, against marks of 25% and 7%. It met our marks on 6 bond lengths in graphene's holes (1.2% off on average; 4 are EXAFS fits of N-doped carbon powders) and on adatoms' sites and magnetism (5 of 6 right, but not Co's site). The search can miss a lower path or minimum. A second one, with other random starts and twice the effort, moved 5 of 58 random cases' barriers by over 0.1 eV: one down by 0.4 eV (53%), and four up by 8 to 14%. Another learned potential led DFT to a barrier over 0.1 eV lower in 2 of 27 (by 4 to 5%), and to such a deeper minimum in 1 of 28 (by 7% of its binding). Cells about twice as large moved 10 barriers by 0.05 eV on average (1.5% of their mean, but 45% of the smallest), and their binding energies by up to 7%, though the cases that depend most on the k-mesh weren't among them. In 4 cases VASP, on the same structures, differed by up to 0.02 eV in the barrier (at most 8%) and up to 0.13 eV in the binding energy (29% of that one)."], "members": [{"member": "no defect", "note": "A trap lies on the path, out of which the atom has to climb about 3.6 eV in r²SCAN+rVV10, more than the barrier from above. The top is a crossing of two electronic states, and not a smooth saddle. Other functionals would put that crossing elsewhere, so their single points there are probably too low.", "r²SCAN+rVV10": 0.34, "HSE06+rVV10": 0.32, "rev-vdW-DF2": 0.15, "RPBE": 0.34}, {"member": "one Se vacancy in the upper face", "note": "A trap lies on the path, out of which the atom has to climb about 5.2 eV in r²SCAN+rVV10, more than the barrier from above. In r²SCAN+rVV10 the cell's moment is 2 μB at the upper landing and 4 at the top, so the barrier assumes that the spin changes freely on the way. In r²SCAN+rVV10 the opening holds the atom 5.5 eV more tightly than the perfect sheet does, so getting away costs more than passing.", "r²SCAN+rVV10": 2.57, "HSE06+rVV10": 2.5, "rev-vdW-DF2": 2.5, "RPBE": 2.4}], "agreement": {"margin": 0.1, "all methods": {"on_each_member's_sign": {"agree": 2, "disagree": 0}, "on_each_pair's_order": {"agree": 1, "disagree": 0}}, "HSE06+rVV10 against r²SCAN+rVV10": {"on_each_member's_sign": {"agree": 2, "disagree": 0}, "on_each_pair's_order": {"agree": 1, "disagree": 0}, "mean_difference": -0.045, "mean_absolute_difference_as_percent_of_the_mean_size": 3.1, "mean_absolute_difference_in_changes_between_members_as_percent_of_their_mean_size": 2.2}, "rev-vdW-DF2 against r²SCAN+rVV10": {"on_each_member's_sign": {"agree": 2, "disagree": 0}, "on_each_pair's_order": {"agree": 1, "disagree": 0}, "mean_difference": -0.13, "mean_absolute_difference_as_percent_of_the_mean_size": 8.9, "mean_absolute_difference_in_changes_between_members_as_percent_of_their_mean_size": 5.4}, "RPBE against r²SCAN+rVV10": {"on_each_member's_sign": {"agree": 2, "disagree": 0}, "on_each_pair's_order": {"agree": 1, "disagree": 0}, "mean_difference": -0.085, "mean_absolute_difference_as_percent_of_the_mean_size": 5.8, "mean_absolute_difference_in_changes_between_members_as_percent_of_their_mean_size": 7.6}}}, {"quantity": "the atom's binding energy in the deepest minimum that was found at the opening with the sheet's atoms in their places, from the free atom (positive where it binds), in eV", "methods_and_checks": ["Plane-wave PAW DFT in our DFT code, on a neutral, free-standing sheet. r²SCAN+rVV10 (in TaS₂ and NbS₂, rev-vdW-DF2) relaxed the minima and paths, which the learned potential PET-MAD-S 1.6 proposed, and the other functionals are single points at its structures. The barriers are unchecked, as we found no measured one for a metal's passage through a known opening. Against related measurements, mostly on supported sheets or bulk crystals, r²SCAN+rVV10 missed two of our marks. Taking a top under the free atom's energy plus 0.3 eV as passable, it gave 4 of 5 reported outcomes (3 of them inferred with DFT's help), but not the only one that was blocked, Au at bilayer silica. For K on graphene it gave a binding 46% (0.46 eV) stronger, and a height just over 7% lower, than those on graphite, against marks of 25% and 7%. It met our marks on 6 bond lengths in graphene's holes (1.2% off on average; 4 are EXAFS fits of N-doped carbon powders) and on adatoms' sites and magnetism (5 of 6 right, but not Co's site). The search can miss a lower path or minimum. A second one, with other random starts and twice the effort, moved 5 of 58 random cases' barriers by over 0.1 eV: one down by 0.4 eV (53%), and four up by 8 to 14%. Another learned potential led DFT to a barrier over 0.1 eV lower in 2 of 27 (by 4 to 5%), and to such a deeper minimum in 1 of 28 (by 7% of its binding). Cells about twice as large moved 10 barriers by 0.05 eV on average (1.5% of their mean, but 45% of the smallest), and their binding energies by up to 7%, though the cases that depend most on the k-mesh weren't among them. In 4 cases VASP, on the same structures, differed by up to 0.02 eV in the barrier (at most 8%) and up to 0.13 eV in the binding energy (29% of that one)."], "members": [{"member": "no defect", "note": "The top is a crossing of two electronic states, and not a smooth saddle. Other functionals would put that crossing elsewhere, so their single points there are probably too low.", "r²SCAN+rVV10": 4.21, "HSE06+rVV10": 4.35, "rev-vdW-DF2": 4.67, "RPBE": 3.75}, {"member": "one Se vacancy in the upper face", "r²SCAN+rVV10": 6.48, "HSE06+rVV10": 6.62, "rev-vdW-DF2": 6.63, "RPBE": 5.66}], "agreement": {"margin": 0.1, "all methods": {"on_each_member's_sign": {"agree": 2, "disagree": 0}, "on_each_pair's_order": {"agree": 1, "disagree": 0}}, "HSE06+rVV10 against r²SCAN+rVV10": {"on_each_member's_sign": {"agree": 2, "disagree": 0}, "on_each_pair's_order": {"agree": 1, "disagree": 0}, "mean_difference": 0.14, "mean_absolute_difference_as_percent_of_the_mean_size": 2.6, "mean_absolute_difference_in_changes_between_members_as_percent_of_their_mean_size": 0.0}, "rev-vdW-DF2 against r²SCAN+rVV10": {"on_each_member's_sign": {"agree": 2, "disagree": 0}, "on_each_pair's_order": {"agree": 1, "disagree": 0}, "mean_difference": 0.305, "mean_absolute_difference_as_percent_of_the_mean_size": 5.7, "mean_absolute_difference_in_changes_between_members_as_percent_of_their_mean_size": 13.7}, "RPBE against r²SCAN+rVV10": {"on_each_member's_sign": {"agree": 2, "disagree": 0}, "on_each_pair's_order": {"agree": 1, "disagree": 0}, "mean_difference": -0.64, "mean_absolute_difference_as_percent_of_the_mean_size": 12.0, "mean_absolute_difference_in_changes_between_members_as_percent_of_their_mean_size": 15.9}}}]}